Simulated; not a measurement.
{"formula": "Zr2TaIn", "space_group": "P4/mmm", "property": "optical response and colour of a metal", "method": {"name": "r²SCAN", "program": "dft", "known_error": "In our tests on 21 metals, its reflectance near 633 nm missed the measured one by 4 percentage points in the median, but by 19 to 28 in copper, TiN and AuAl₂, and in an earlier test by 38 in VN."}, "notes": ["The spectrum is that of independent particles, without local fields or spin–orbit coupling. The free electrons' damping isn't calculated, but taken as 0.1 eV. The transitions between bands are smeared by 0.1 eV, and their lifetimes, which would smooth peaks and dips, are left out.", "A reflectance is a flat surface's at normal incidence, and the colour is that of its mirror reflection in daylight. They and ε are means over polarisations. The film is free-standing and has that mean ε, and the sunlight is AM1.5G. The sphere is far smaller than the wavelength, and a value for a range is a mean over photon energy. The dip is the lowest clear local minimum from 390 to 750 nm, and its place is only rough.", "The lowest plasmon is taken as the first energy at which ε₁ rises through zero with an ε₂ under 2, or under 5 if that zero is sharp. The strongest peak of energy loss can lie far higher. Over 8 eV ε₁ often grazes zero, so the plasmon can be many eV wide, and another zero could have counted. Its energy hasn't been tested against measurement."], "values": {"unscreened_plasma_energy_of_free_electrons_eV": 4.23, "least_unscreened_plasma_energy_over_polarisations_eV": 2.7, "polarisation_of_plasmon_and_onset": "across c", "lowest_plasmon_eV": 16.82, "interband_onset_eV": null, "reflectance_percent": {"450 nm": 53, "550 nm": 47, "633 nm": 48, "650 nm": 48}, "permittivity_at_633_nm": {"ε1": 6.1, "ε2": 19}, "dip_in_reflectance": {"wavelength_nm": 550, "reflectance_percent": 47}, "interband_ε2": {"0.5 eV": 41, "0.75 eV": 33, "1 eV": 25, "1.25 eV": 19, "1.5 eV": 18, "2 eV": 18, "3 eV": 19, "5 eV": 14}, "colour_CIELAB": {"L*": 75, "a*": 3, "b*": -4, "C*": 5}, "sunlight_absorbed_by_an_opaque_piece_percent": 46, "daylight_through_a_10_nm_film_percent": 24, "width_of_hyperbolic_range_eV": 0.0, "absorption_of_a_small_sphere_in_water_um2_per_um3": {"400 to 700 nm": 11, "700 to 1350 nm": 6.2}, "mean_interband_ε2_from_800_to_2500_nm": 26}, "structure": {"cell": {"a": 3.539, "c": 6.809}, "sites": [["Zr", "2g", 0, 0, 0.2345], ["Ta", "1c", 0.5, 0.5, 0], ["In", "1d", 0.5, 0.5, 0.5]], "relaxed_in": "r²SCAN", "starting_structure": "a calculated one from the Alexandria database"}, "ground_state": {"method": "r²SCAN", "program": "dft", "energy_above_hull_meV_per_atom": 94, "magnetic_order": "none"}, "notes_on_the_results": {"notes": ["The free electrons' plasma energy is 4.23 eV (4.8 across c and 2.7 along c). The plasmon is given for light polarised across c, where the crystal conducts best. That polarisation's ε₁ first rises through zero at 1.49 eV, but with an ε₂ of 15 that is too damped to count as a plasmon. The lowest zero that is sharp, or has little loss, is the plasmon at 16.82 eV.", "Up to 8 eV, the mean ε₂ of the transitions between bands has local peaks of 22 at 2.8 eV and 15 at 5.1 eV. For light polarised across c, the ε₂ of the transitions between bands is already over 1 at 0.3 eV, the lowest energy that is looked at, so no onset is given. A clear window, in which it stays under 1 just above the plasmon, is looked for only where the plasmon lies under 5 eV.", "The absorption of a small sphere of it in water has no strong, clear peak between 0.5 and 5 eV, but rises to 36 μm² per μm³ by 5 eV. The sphere's plasmon needs ε₁ near −3.5 and a small ε₂.", "From 0.92 eV to 1.48 eV, ε₁ is negative for one polarisation and positive for another, and that is the widest of several such stretches. But to count as hyperbolic it has to be larger in size than ε₂ in both, and no such range is 0.05 eV wide. Within that stretch it comes nearest at 1.10 eV, where ε is −12 + 26i across c and 8.2 + 17i along c."]}, "run_times": {"this_property": ["r²SCAN single point with independent-particle optics (4 atoms, 720 k-points, 180-point k-mesh for the optics, 66 bands, k·p interpolation between the k-points): 26 s on 4 vCPUs (AMD EPYC)."]}}